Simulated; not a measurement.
{"formula": "La5Tl3", "space_group": "I4/mcm", "property": "surface energy and work function", "of": {"face": "(1 1 0)", "terminations": ["La2Tl2, with 2 La at 1.77 Å beneath it as cut", "2 La, with Tl at 1.14 Å beneath it as cut"]}, "method": {"name": "r²SCAN on a slab", "program": "dft", "known_error": "In our r²SCAN tests on four faces of Fe and Ni, work functions were 0.25 to 1.0 eV too low, and Fe's mean surface energy matched measurement; other magnets' are untested."}, "notes": ["The slab was started in the crystal's magnetic order, and no other was tried at the face.", "The surface stress is rough: in our test on one face of a metal, it went from 0.8 to 1.9 N/m with the mesh and the thickness.", "The cut breaks 17.1 La–La (3.53 to 4.13 Å) and 17.1 La–Tl (3.32 to 3.70 Å) bonds per nm², for the two new faces together.", "The slab's two sides differ, so its energy and stress are their means, and any pair of numbers is in the order of the terminations.", "The slab is bare and stoichiometric. A learned potential (PET-OMat) chose its cut and starting positions, from which r²SCAN relaxed it, with its middle held. A reconstruction may have been missed, and no other thickness was tried.", "The values leave out spin–orbit coupling.", "The remaining notes are on the crystal's structure and ground state.", "r²SCAN can give a metal moments that are too large, or that the real one lacks, and can choose the wrong order."], "caution": "Some of these results are doubtful; see the notes after them.", "structure": {"cell": {"a": 12.863, "c": 6.439}, "sites": [["La", "4b", 0, 0.5, 0.25], ["La", "16k", 0.0879, 0.2179, 0], ["Tl", "4a", 0, 0, 0.25], ["Tl", "8h", 0.1596, 0.6596, 0]], "relaxed_in": "r²SCAN", "starting_structure": "a calculated one from the Materials Project", "slab": {"atoms": 32, "thickness_A": 18.2, "surface_cell": {"a": 6.44, "b": 9.65, "gamma": 70.5}}}, "values": {"mean_surface_energy_J_per_m2": 0.92, "work_function_eV": [3.24, 2.91], "mean_tensile_surface_stress_averaged_over_directions_N_per_m": 0.7, "outer_atoms_move_out_from_slab_middle_A": [{"La": 0.07, "Tl": -0.33}, {"La": -0.22}]}, "ground_state": {"method": "r²SCAN", "program": "dft", "energy_above_hull_meV_per_atom": 0, "magnetic_order": "ferromagnetic"}, "notes_on_the_results": {"notes": ["Another cut of this face, which the learned potential puts about as low or lower, wasn't calculated to the end or failed a check."]}, "run_times": {"this_property": ["The learned potential PET-OMat, first guess at the structure, which DFT may not use (16 atoms): 8 s on 4 vCPUs (AMD EPYC).", "The learned potential PET-OMat, screening and relaxations of candidate slabs, 3 runs (at most 96 atoms): from 86 s (1 face) to 5.8 min (12 faces) on 16 vCPUs (AMD EPYC), summing to 8.6 min.", "r²SCAN relaxation in a fixed cell, 6 runs (32 atoms, spin-polarised, cell with vacuum): from 16 min (18 k-points, 4 steps) to 4.7 h (36 k-points, 5 steps) on 16 vCPUs, summing to 10 h.", "r²SCAN single point, 8 runs (spin-polarised): from 3.4 min (16 atoms, 432 k-points) to 1.8 h (32 atoms, 81 k-points, cell with vacuum) on 16 vCPUs (AMD EPYC), summing to 2.8 h.", "r²SCAN single point (16 atoms, 648 k-points, spin-polarised): 8.8 min on 32 vCPUs (Intel Xeon).", "r²SCAN relaxation in a fixed cell, with its SCF unconverged, 2 runs (64 atoms, 12 k-points, spin-polarised, cell with vacuum): 25 min to 1.9 h each on 32 vCPUs (AMD EPYC).", "r²SCAN relaxation in a fixed cell, out of memory (64 atoms, 12 k-points, spin-polarised, cell with vacuum): 5 s on 32 vCPUs (Intel Xeon).", "Together these used 290 vCPU-hours.", "These runs were for 4 cuts of its faces together."]}}